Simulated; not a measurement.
{"formula": "C12H32S2Si4", "space_group": "P-1", "property": "effective masses", "method": {"name": "r²SCAN+rVV10 without spin–orbit coupling or phonons, as the bare bands' conductivity masses, averaged over each edge's carriers at 300 K", "program": "The DFT code and BoltzTraP2 26.3.1"}, "notes": ["A carrier's mass is the harmonic mean over directions.", "The distance to the next band is the least at one k-point, among the states within 0.1 eV of the edge.", "Values are capped at 50 mₑ. A heavier mass is only rough, and the interpolation's noise can make it far too light.", "Coordinates of k are in the reciprocal axes of the conventional cell.", "The remaining notes are on the crystal's structure and ground state.", "In a crystal of molecules, the gap in r²SCAN+rVV10 was typically 35 to 45% narrower than by G₀W₀ in our tests."], "caution": "Some of these results are doubtful; see the notes after them.", "structure": {"cell": {"a": 6.145, "b": 7.845, "c": 11.075, "alpha": 103.46, "beta": 93.32, "gamma": 107.71}, "sites": [["Si", "2i", 0.134, 0.3868, 0.2127], ["Si", "2i", 0.1586, 0.1413, 0.2942], ["C", "2i", 0.0412, 0.556, 0.3307], ["C", "2i", 0.0899, 0.7082, 0.9325], ["C", "2i", 0.1183, 0.9719, 0.6499], ["C", "2i", 0.2291, 0.9614, 0.1703], ["C", "2i", 0.4013, 0.2314, 0.4281], ["C", "2i", 0.421, 0.5116, 0.1716], ["H", "2i", 0.0024, 0.656, 0.286], ["H", "2i", 0.1127, 0.5118, 0.6317], ["H", "2i", 0.1084, 0.0901, 0.6163], ["H", "2i", 0.1789, 0.631, 0.4093], ["H", "2i", 0.154, 0.5991, 0.9499], ["H", "2i", 0.154, 0.8739, 0.5723], ["H", "2i", 0.2348, 0.8193, 0.9165], ["H", "2i", 0.2648, 0.0223, 0.7245], ["H", "2i", 0.3156, 0.8831, 0.2139], ["H", "2i", 0.3468, 0.0333, 0.1138], ["H", "2i", 0.3723, 0.3357, 0.5041], ["H", "2i", 0.4113, 0.6224, 0.1294], ["H", "2i", 0.4201, 0.1195, 0.4666], ["H", "2i", 0.4845, 0.4182, 0.1047], ["H", "2i", 0.4356, 0.7045, 0.6033], ["H", "2i", 0.449, 0.425, 0.7452], ["S", "2i", 0.0284, 0.1936, 0.933]], "relaxed_in": "r²SCAN+rVV10", "starting_structure": "a measured one from the Crystallography Open Database"}, "values": {"electron_mass_mₑ": 1.5, "electron_masses_by_direction_mₑ": {"at 9° from [01−1]": 1.1, "at 26° from the normal to the ac plane": 1.6, "at 15° from a": 2.2}, "electron_density_of_states_mass_mₑ": 2.0, "effective_density_of_conduction_states_at_300_K_per_cm3": 6.9e+19, "conduction_bottom_at": "zone-boundary point k = (0, 0, 0.5)", "distance_to_the_next_conduction_band_eV": 0.27, "hole_mass_mₑ": 4.7, "hole_masses_by_direction_mₑ": {"along b": 1.6, "at 6° from the normal to the bc plane": "over 50", "at 2° from the normal to the ab plane": "over 50"}, "hole_density_of_states_mass_mₑ": 8.5, "effective_density_of_valence_states_at_300_K_per_cm3": 6.2e+20, "valence_top_at": "zone-boundary point k = (0, 0.5, 0)", "distance_to_the_next_valence_band_eV": 0.57}, "ground_state": {"method": "r²SCAN+rVV10", "program": "dft", "energy_above_hull_meV_per_atom": 116, "magnetic_order": "none"}, "notes_on_the_results": {"notes": ["Holes, whose edge lies at the zone-boundary point k = (0, 0.5, 0): 1.60 mₑ along b, 100 at 6° from the normal to the bc plane and 1100 at 2° from the normal to the ab plane, with a harmonic mean of 4.71. Their density-of-states mass, with all bands and valleys, is 8.45 mₑ. At the edge's own wavevector, the next band lies 0.81 eV lower. Among the states within 0.1 eV of the edge, that vertical distance falls to about 0.57 eV.", "HSE06 puts the conduction bottom at zone-boundary point k = (0.5, 0, 0), so the electrons' masses may differ from these.", "The remaining notes are on the crystal's structure and ground state.", "Its volume ends 5% smaller than in the measured structure from which it began. The calculation leaves out thermal and zero-point expansion."], "on_the_method": {"known_error": "We have no test on crystals of molecules or on bands as narrow as its holes', whose masses depend strongly on the functional, and whose real carriers often hop as small polarons."}}, "run_times": {"this_property": ["r²SCAN+rVV10 single point with band energies, 5 runs (50 atoms, 24 k-points): from 13 s (bands at 61 k-points) to 30 s (bands at 320 k-points) on 16 vCPUs (AMD EPYC), summing to 1.9 min.", "BoltzTraP2, band interpolation and Boltzmann transport (50 atoms, 5 bands, 587 irreducible k-points): 4 s on 4 vCPUs (AMD EPYC).", "Together these used 30 vCPU-minutes."]}}